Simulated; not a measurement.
{"formula": "NaMnAsO4", "space_group": "Pnma", "property": "infrared spectrum", "method": {"name": "r²SCAN+U (U = 1.7 eV on Mn), from the harmonic vibrations at Γ and the Born charges, with those charges from Berry phases, and with the electronic permittivity in HSE06", "program": "dft", "known_error": "In our tests of r²SCAN on 200 measured infrared and Raman lines of 41 crystals, half of the frequencies were within 1.6% and nine in ten within 7%, soft ones worst, but no intensity was compared with a measurement; none of those tests was on a magnet."}, "notes": ["In our tests HSE06's electronic permittivity was 5% below the measured one in MnO, and 7 to 25% below PBEsol+U's in four oxides.", "By symmetry, the optical modes are 11Ag + 7B1g + 11B2g + 7B3g, seen in Raman spectra alone; 13B1u + 9B2u + 13B3u, seen in infrared spectra alone; and 10Au, seen in neither.", "Only a few kinds of bond are examined in naming a mode's motion, so it may also stretch others.", "The lines are at their harmonic, transverse frequencies. Stability away from Γ wasn't calculated. Intensities are areas, averaged over directions and for a mole of the formula as it's written. A relative one has the largest as 100, and is null where symmetry forbids the line. Brackets give the direction of the field that is absorbed. Only the main shares of the kinetic energy are given.", "The remaining notes are on the crystal's structure and ground state.", "In our tests on oxides of divalent Mn or Ni, the gap in r²SCAN with a U was mostly too narrow, by up to 1.8 eV.", "r²SCAN+U can choose the wrong magnetic order, or give one to a crystal that really has none."], "values": {"infrared_active_lines": 35, "strongest_line_cm-1": 754, "its_intensity_km_per_mol": 542, "total_intensity_km_per_mol": 3170, "highest_polar_longitudinal_frequency_cm-1": 894, "lines": [{"frequency_cm-1": 62, "symmetry": "Au", "relative_intensity": null, "raman_active": false, "kinetic_energy": "Na 31%, As 28%, Mn 21%"}, {"frequency_cm-1": 89, "symmetry": "B3g", "relative_intensity": null, "raman_active": true, "kinetic_energy": "Mn 49%, As 27%, O 24%"}, {"frequency_cm-1": 92, "symmetry": "Ag", "relative_intensity": null, "raman_active": true, "kinetic_energy": "Mn 44%, As 28%, O 28%"}, {"frequency_cm-1": 95, "symmetry": "B1g", "relative_intensity": null, "raman_active": true, "kinetic_energy": "O 36%, As 34%, Mn 30%"}, {"frequency_cm-1": 96, "symmetry": "Au", "relative_intensity": null, "raman_active": false, "kinetic_energy": "Na 53%, O 25%, As 21%"}, {"frequency_cm-1": 103, "symmetry": "B3u (∥ a)", "relative_intensity": 0, "raman_active": false, "kinetic_energy": "As 47%, O 31%, Na 21%", "motion": "shifts AsO₄ groups"}, {"frequency_cm-1": 104, "symmetry": "B2u (∥ b)", "relative_intensity": 0, "raman_active": false, "kinetic_energy": "Na 87%"}, {"frequency_cm-1": 129, "symmetry": "B2g", "relative_intensity": null, "raman_active": true, "kinetic_energy": "Mn 55%, As 30%, O 16%"}, {"frequency_cm-1": 129, "symmetry": "Ag", "relative_intensity": null, "raman_active": true, "kinetic_energy": "As 42%, Mn 35%, O 22%", "motion": "shifts AsO₄ groups"}, {"frequency_cm-1": 132, "symmetry": "B3g", "relative_intensity": null, "raman_active": true, "kinetic_energy": "O 90%", "motion": "turns AsO₄ groups"}, {"frequency_cm-1": 137, "symmetry": "B2g", "relative_intensity": null, "raman_active": true, "kinetic_energy": "As 49%, O 38%", "motion": "shifts AsO₄ groups"}, {"frequency_cm-1": 146, "symmetry": "B1u (∥ c)", "relative_intensity": 0, "raman_active": false, "kinetic_energy": "Na 67%, O 18%"}, {"frequency_cm-1": 146, "symmetry": "B1g", "relative_intensity": null, "raman_active": true, "kinetic_energy": "O 84%", "motion": "turns AsO₄ groups"}, {"frequency_cm-1": 150, "symmetry": "Au", "relative_intensity": null, "raman_active": false, "kinetic_energy": "Na 37%, Mn 32%, O 30%"}, {"frequency_cm-1": 157, "symmetry": "B3u (∥ a)", "relative_intensity": 4, "raman_active": false, "kinetic_energy": "Na 53%, Mn 33%"}, {"frequency_cm-1": 160, "symmetry": "B1u (∥ c)", "relative_intensity": 4, "raman_active": false, "kinetic_energy": "Mn 70%, O 22%"}, {"frequency_cm-1": 161, "symmetry": "B3u (∥ a)", "relative_intensity": 6, "raman_active": false, "kinetic_energy": "Mn 57%, Na 37%"}, {"frequency_cm-1": 165, "symmetry": "B1u (∥ c)", "relative_intensity": 2, "raman_active": false, "kinetic_energy": "As 36%, Na 28%, Mn 24%"}, {"frequency_cm-1": 167, "symmetry": "B2u (∥ b)", "relative_intensity": 16, "raman_active": false, "kinetic_energy": "Mn 55%, Na 20%, O 19%"}, {"frequency_cm-1": 185, "symmetry": "B1u (∥ c)", "relative_intensity": 3, "raman_active": false, "kinetic_energy": "Mn 40%, Na 23%, As 21%"}, {"frequency_cm-1": 188, "symmetry": "B3g", "relative_intensity": null, "raman_active": true, "kinetic_energy": "Mn 46%, As 28%, O 26%"}, {"frequency_cm-1": 189, "symmetry": "B1g", "relative_intensity": null, "raman_active": true, "kinetic_energy": "O 40%, Mn 40%, As 21%"}, {"frequency_cm-1": 189, "symmetry": "Ag", "relative_intensity": null, "raman_active": true, "kinetic_energy": "Mn 51%, As 25%, O 24%"}, {"frequency_cm-1": 194, "symmetry": "Au", "relative_intensity": null, "raman_active": false, "kinetic_energy": "O 63%, Na 31%", "motion": "turns AsO₄ groups"}, {"frequency_cm-1": 197, "symmetry": "B2u (∥ b)", "relative_intensity": 3, "raman_active": false, "kinetic_energy": "O 68%, Na 19%", "motion": "turns AsO₄ groups"}, {"frequency_cm-1": 200, "symmetry": "B2g", "relative_intensity": null, "raman_active": true, "kinetic_energy": "Mn 41%, O 35%, As 24%"}, {"frequency_cm-1": 201, "symmetry": "B2u (∥ b)", "relative_intensity": 3, "raman_active": false, "kinetic_energy": "Na 68%, O 29%"}, {"frequency_cm-1": 216, "symmetry": "Ag", "relative_intensity": null, "raman_active": true, "kinetic_energy": "Mn 60%, As 21%, O 19%", "motion": "stretches Mn–O"}, {"frequency_cm-1": 219, "symmetry": "Au", "relative_intensity": null, "raman_active": false, "kinetic_energy": "Na 63%, O 23%"}, {"frequency_cm-1": 232, "symmetry": "B2g", "relative_intensity": null, "raman_active": true, "kinetic_energy": "Mn 65%, As 24%"}, {"frequency_cm-1": 242, "symmetry": "B3u (∥ a)", "relative_intensity": 15, "raman_active": false, "kinetic_energy": "Mn 52%, O 22%, Na 21%"}, {"frequency_cm-1": 248, "symmetry": "B1u (∥ c)", "relative_intensity": 25, "raman_active": false, "kinetic_energy": "Na 64%, O 25%"}, {"frequency_cm-1": 249, "symmetry": "B3u (∥ a)", "relative_intensity": 19, "raman_active": false, "kinetic_energy": "Na 48%, O 22%, Mn 19%"}, {"frequency_cm-1": 252, "symmetry": "Ag", "relative_intensity": null, "raman_active": true, "kinetic_energy": "O 93%", "motion": "turns AsO₄ groups"}, {"frequency_cm-1": 260, "symmetry": "Au", "relative_intensity": null, "raman_active": false, "kinetic_energy": "O 71%, Mn 20%", "motion": "turns AsO₄ groups"}, {"frequency_cm-1": 260, "symmetry": "B1g", "relative_intensity": null, "raman_active": true, "kinetic_energy": "O 80%, Mn 20%", "motion": "turns AsO₄ groups"}, {"frequency_cm-1": 261, "symmetry": "B2u (∥ b)", "relative_intensity": 14, "raman_active": false, "kinetic_energy": "Na 77%"}, {"frequency_cm-1": 270, "symmetry": "Au", "relative_intensity": null, "raman_active": false, "kinetic_energy": "Na 69%, O 20%"}, {"frequency_cm-1": 271, "symmetry": "B3g", "relative_intensity": null, "raman_active": true, "kinetic_energy": "O 97%", "motion": "turns AsO₄ groups"}, {"frequency_cm-1": 275, "symmetry": "B3u (∥ a)", "relative_intensity": 7, "raman_active": false, "kinetic_energy": "O 55%, Na 37%"}, {"frequency_cm-1": 282, "symmetry": "B1u (∥ c)", "relative_intensity": 9, "raman_active": false, "kinetic_energy": "O 61%, Mn 26%", "motion": "stretches Mn–O"}, {"frequency_cm-1": 282, "symmetry": "B2g", "relative_intensity": null, "raman_active": true, "kinetic_energy": "O 84%", "motion": "turns AsO₄ groups"}, {"frequency_cm-1": 288, "symmetry": "B2u (∥ b)", "relative_intensity": 6, "raman_active": false, "kinetic_energy": "O 84%", "motion": "turns AsO₄ groups"}, {"frequency_cm-1": 299, "symmetry": "B3u (∥ a)", "relative_intensity": 0, "raman_active": false, "kinetic_energy": "Na 68%, O 29%"}, {"frequency_cm-1": 302, "symmetry": "B1u (∥ c)", "relative_intensity": 2, "raman_active": false, "kinetic_energy": "Na 85%"}, {"frequency_cm-1": 324, "symmetry": "B1g", "relative_intensity": null, "raman_active": true, "kinetic_energy": "O 98%", "motion": "bends AsO₄ groups"}, {"frequency_cm-1": 339, "symmetry": "B3g", "relative_intensity": null, "raman_active": true, "kinetic_energy": "O 98%", "motion": "bends AsO₄ groups"}, {"frequency_cm-1": 347, "symmetry": "B2u (∥ b)", "relative_intensity": 16, "raman_active": false, "kinetic_energy": "O 82%", "motion": "bends AsO₄ groups"}, {"frequency_cm-1": 348, "symmetry": "Au", "relative_intensity": null, "raman_active": false, "kinetic_energy": "O 85%", "motion": "bends AsO₄ groups"}, {"frequency_cm-1": 365, "symmetry": "Au", "relative_intensity": null, "raman_active": false, "kinetic_energy": "O 82%", "motion": "bends AsO₄ groups"}, {"frequency_cm-1": 368, "symmetry": "B2g", "relative_intensity": null, "raman_active": true, "kinetic_energy": "O 98%", "motion": "bends AsO₄ groups"}, {"frequency_cm-1": 369, "symmetry": "B2u (∥ b)", "relative_intensity": 39, "raman_active": false, "kinetic_energy": "O 88%", "motion": "bends AsO₄ groups"}, {"frequency_cm-1": 372, "symmetry": "Ag", "relative_intensity": null, "raman_active": true, "kinetic_energy": "O 94%", "motion": "bends AsO₄ groups"}, {"frequency_cm-1": 388, "symmetry": "B3u (∥ a)", "relative_intensity": 41, "raman_active": false, "kinetic_energy": "O 78%, As 19%", "motion": "bends AsO₄ groups"}, {"frequency_cm-1": 404, "symmetry": "B1u (∥ c)", "relative_intensity": 8, "raman_active": false, "kinetic_energy": "O 96%", "motion": "bends AsO₄ groups"}, {"frequency_cm-1": 419, "symmetry": "Ag", "relative_intensity": null, "raman_active": true, "kinetic_energy": "O 79%, As 20%", "motion": "bends AsO₄ groups"}, {"frequency_cm-1": 420, "symmetry": "B3g", "relative_intensity": null, "raman_active": true, "kinetic_energy": "O 84%, As 16%", "motion": "bends AsO₄ groups"}, {"frequency_cm-1": 423, "symmetry": "B1u (∥ c)", "relative_intensity": 5, "raman_active": false, "kinetic_energy": "O 82%", "motion": "bends AsO₄ groups"}, {"frequency_cm-1": 425, "symmetry": "B1g", "relative_intensity": null, "raman_active": true, "kinetic_energy": "O 84%", "motion": "bends AsO₄ groups"}, {"frequency_cm-1": 428, "symmetry": "B3u (∥ a)", "relative_intensity": 0, "raman_active": false, "kinetic_energy": "O 89%", "motion": "bends AsO₄ groups"}, {"frequency_cm-1": 444, "symmetry": "B1u (∥ c)", "relative_intensity": 39, "raman_active": false, "kinetic_energy": "O 78%, As 20%", "motion": "bends AsO₄ groups"}, {"frequency_cm-1": 452, "symmetry": "B2g", "relative_intensity": null, "raman_active": true, "kinetic_energy": "O 75%, As 16%", "motion": "bends AsO₄ groups"}, {"frequency_cm-1": 455, "symmetry": "Ag", "relative_intensity": null, "raman_active": true, "kinetic_energy": "O 81%, As 19%", "motion": "bends AsO₄ groups"}, {"frequency_cm-1": 469, "symmetry": "B3u (∥ a)", "relative_intensity": 8, "raman_active": false, "kinetic_energy": "O 76%, As 19%", "motion": "bends AsO₄ groups"}, {"frequency_cm-1": 484, "symmetry": "B2g", "relative_intensity": null, "raman_active": true, "kinetic_energy": "O 84%", "motion": "bends AsO₄ groups"}, {"frequency_cm-1": 754, "symmetry": "B2u (∥ b)", "relative_intensity": 100, "raman_active": false, "kinetic_energy": "O 82%, As 18%", "motion": "stretches As–O antisymmetrically"}, {"frequency_cm-1": 756, "symmetry": "B3g", "relative_intensity": null, "raman_active": true, "kinetic_energy": "O 81%, As 19%", "motion": "stretches As–O antisymmetrically"}, {"frequency_cm-1": 774, "symmetry": "Au", "relative_intensity": null, "raman_active": false, "kinetic_energy": "O 80%, As 19%", "motion": "stretches As–O antisymmetrically"}, {"frequency_cm-1": 778, "symmetry": "B1g", "relative_intensity": null, "raman_active": true, "kinetic_energy": "O 80%, As 20%", "motion": "stretches As–O antisymmetrically"}, {"frequency_cm-1": 785, "symmetry": "Ag", "relative_intensity": null, "raman_active": true, "kinetic_energy": "O 81%, As 19%", "motion": "stretches As–O antisymmetrically"}, {"frequency_cm-1": 793, "symmetry": "B2g", "relative_intensity": null, "raman_active": true, "kinetic_energy": "O 82%, As 18%", "motion": "stretches As–O antisymmetrically"}, {"frequency_cm-1": 795, "symmetry": "B3u (∥ a)", "relative_intensity": 55, "raman_active": false, "kinetic_energy": "O 90%", "motion": "stretches As–O"}, {"frequency_cm-1": 801, "symmetry": "B1u (∥ c)", "relative_intensity": 4, "raman_active": false, "kinetic_energy": "O 97%", "motion": "stretches As–O"}, {"frequency_cm-1": 806, "symmetry": "Ag", "relative_intensity": null, "raman_active": true, "kinetic_energy": "O 98%", "motion": "stretches As–O symmetrically"}, {"frequency_cm-1": 809, "symmetry": "B3u (∥ a)", "relative_intensity": 50, "raman_active": false, "kinetic_energy": "O 92%", "motion": "stretches As–O"}, {"frequency_cm-1": 810, "symmetry": "B2g", "relative_intensity": null, "raman_active": true, "kinetic_energy": "O 98%", "motion": "stretches As–O"}, {"frequency_cm-1": 828, "symmetry": "B1u (∥ c)", "relative_intensity": 80, "raman_active": false, "kinetic_energy": "O 82%, As 18%", "motion": "stretches As–O antisymmetrically"}, {"frequency_cm-1": 830, "symmetry": "Ag", "relative_intensity": null, "raman_active": true, "kinetic_energy": "O 81%, As 19%", "motion": "stretches As–O antisymmetrically"}, {"frequency_cm-1": 843, "symmetry": "B2g", "relative_intensity": null, "raman_active": true, "kinetic_energy": "O 80%, As 20%", "motion": "stretches As–O antisymmetrically"}, {"frequency_cm-1": 843, "symmetry": "B3u (∥ a)", "relative_intensity": 0, "raman_active": false, "kinetic_energy": "O 79%, As 21%", "motion": "stretches As–O antisymmetrically"}, {"frequency_cm-1": 874, "symmetry": "B1u (∥ c)", "relative_intensity": 3, "raman_active": false, "kinetic_energy": "O 80%, As 20%", "motion": "stretches As–O antisymmetrically"}]}, "structure": {"cell": {"a": 10.846, "b": 6.384, "c": 5.165}, "sites": [["Na", "4a", 0, 0, 0], ["Mn", "4c", 0.2189, 0.25, 0.4929], ["As", "4c", 0.3963, 0.25, 0.9417], ["O", "4c", 0.0429, 0.25, 0.6718], ["O", "4c", 0.3902, 0.25, 0.2662], ["O", "8d", 0.1763, 0.5439, 0.2963]], "relaxed_in": "r²SCAN+U (U = 1.7 eV on Mn)", "starting_structure": "a measured one from the Crystallography Open Database"}, "ground_state": {"method": "r²SCAN+U", "program": "dft", "energy_above_hull_meV_per_atom": 0, "magnetic_order": "antiferromagnetic"}, "notes_on_the_results": {"notes": ["The Born charges, as means over directions and each element's atoms, are 1.07 for Na, 2.44 for Mn, 3.25 for As and −1.69 for O. A line's dipole needn't follow from the mean Born charges, since their principal values run from −2.53 to −1.13 for O."]}, "run_times": {"this_property": ["r²SCAN+U finite-difference Γ-point phonons with their ground state (28 atoms, 48 k-points, spin-polarised): 9.6 min on 16 vCPUs (AMD EPYC).", "r²SCAN+U single point with Berry-phase polarisation, 26 runs (28 atoms, 90 k-points, spin-polarised): 13 to 87 s each on 16 vCPUs, summing to 17 min.", "HSE06 single point (28 atoms, 18 k-points, spin-polarised): 65 s on 16 vCPUs (AMD EPYC).", "HSE06 DFPT permittivity and Born charges with their ground state (28 atoms, 18 k-points, further k-points of its own for the field's response, spin-polarised): 23 min on 32 vCPUs (Intel Xeon).", "Together these used 20 vCPU-hours."]}}